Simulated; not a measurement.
{"formula": "HfNi5B2", "space_group": "Immm", "property": "Bader charges", "method": {"name": "r²SCAN, with Bader's analysis of the density", "program": "our DFT code", "known_error": "In our tests on over 100 crystals, our DFT code's and VASP's mean charges of an element differed by 0.01 e in the median, and by about 0.3 e at most, in perchlorates, where our DFT code's match a calculation with all the electrons."}, "notes": ["A Bader charge is not an oxidation state: in a salt it's usually smaller, and in an alloy it also counts how the atoms share the space.", "Our own script averages the atoms' charges, and gives any maximum of the density on a bond between two like atoms of a non-metal or metalloid to those atoms.", "Electrons between the atoms, as in an electride, count as an atom's unless the density has a maximum there.", "The values leave out spin–orbit coupling."], "values": {"mean_charges_e": {"Hf": 1.87, "Ni": -0.19, "B": -0.46}, "mean_basin_volumes_Å3": {"Hf": 12.4, "Ni": 10.7, "B": 8.3}}, "structure": {"cell": {"a": 3.365, "b": 6.094, "c": 8.053}, "sites": [["Hf", "2a", 0, 0, 0], ["Ni", "2d", 0.5, 0, 0.5], ["Ni", "8l", 0, 0.1934, 0.3453], ["B", "4j", 0.5, 0, 0.2498]], "relaxed_in": "r²SCAN", "starting_structure": "a calculated one from the Alexandria database"}, "ground_state": {"method": "r²SCAN", "program": "our DFT code", "energy_above_hull_meV_per_atom": 44, "magnetic_order": "none"}, "run_times": {"this_property": ["Our DFT code, r²SCAN single point with Bader charges (8 atoms, 1,152 k-points): 48 s on 4 vCPUs (AMD EPYC)."]}}